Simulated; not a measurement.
{"formula": "BiNpCl2F6", "space_group": "Pmmn", "property": "relaxed structure and formation energy", "method": {"name": "r²SCAN+rVV10", "program": "dft", "known_error": "On compounds of Pa to Cm in our tests, with or without rVV10, it missed over 50 measured formation enthalpies by 0.07 to 0.08 eV per atom and 147 volumes by 2.2% on average."}, "notes": ["The values with spin–orbit coupling rest on a further run, with no atom moved and the spins started along c. All the others leave it out. With Pa to Cm we haven't tested the coupling's effect on the formation energy against measurement, and it can differ much between functionals and between programs.", "The hull is built from a list of measured and predicted phases of these elements, in the same method. Most of those were relaxed by a learned potential and then loosely by DFT, which in a few left the potential's cell as it was.", "In our tests the cohesive energies of Th to Cm missed by up to 1 eV per atom.", "Without spin–orbit coupling, which lowers free atoms of Tl, Pb, Bi and Po, the cohesive energy is too high.", "A label such as F1 counts that element's sites, in the structure's order.", "Our list of phases has no other structure of this formula, so none was compared.", "A partly filled 5f shell has several states in r²SCAN, and a calculation can end in one that is up to 0.1 eV per atom above the lowest, with another gap and another ranking of the magnetic orders.", "The moments on neptunium are the spins alone, without the orbital moment, which opposes the spin and is usually as large or larger. The real moments on neptunium, and their order, may be quite different, or they may vanish.", "Neptunium has no stable isotope, so this crystal is radioactive.", "With spin–orbit coupling a gap in r²SCAN+rVV10 is usually too narrow, so it needn't be nearer the real one than the gap without.", "r²SCAN+rVV10 can choose the wrong magnetic order, or give one to a crystal that really has none."], "caution": "Some of these results are doubtful; see the notes after them.", "structure": {"origin_choice": 2, "cell": {"a": 7.05, "b": 9.06, "c": 5.898}, "sites": [["Bi", "2a", 0.25, 0.25, 0.091], ["Np", "2b", 0.25, 0.75, 0.3096], ["Cl", "4e", 0.25, 0.0518, 0.8017], ["F", "4e", 0.25, 0.5257, 0.3088], ["F", "4f", 0.5621, 0.25, 0.976], ["F", "4f", 0.5413, 0.25, 0.4471]], "relaxed_in": "r²SCAN+rVV10", "before_relaxation": {"source": "a calculated one from the Alexandria database", "space_group": "Pmmn", "origin_choice": 2, "cell": {"a": 7.604, "b": 9.227, "c": 6.222}, "sites": [["Bi", "2a", 0.25, 0.25, 0.0474], ["Np", "2b", 0.25, 0.75, 0.2781], ["Cl", "4e", 0.25, 0.0541, 0.7795], ["F", "4e", 0.25, 0.5267, 0.276], ["F", "4f", 0.5542, 0.25, 0.9764], ["F", "4f", 0.5592, 0.25, 0.4917]]}}, "values": {"formation_energy_eV_per_atom": -2.783, "energy_above_hull_meV_per_atom": 110, "cohesive_energy_eV_per_atom": 4.32, "band_gap_eV": 1.31, "gap_is_direct": false, "least_direct_gap_eV": 1.33, "density_g_per_cm3": 5.56, "volume_Å3_per_atom": 18.84, "magnetic_order": "antiferromagnetic", "kind_of_order_is_decided_in_this_method": false, "net_moment_μB_per_formula_unit": 0.0, "formation_energy_with_spin_orbit_eV_per_atom": -2.757, "band_gap_with_spin_orbit_eV": 1.11, "dimensions_of_bonding": 1, "is_polar": false, "nearest_neighbours_Å": {"Np–F": 2.03, "Bi–F": 2.3, "Bi–Cl": 2.48}, "neighbours": {"Bi": "6 F (2 at 2.30, 2 at 2.81 and 2 at 2.94 Å) and 2 Cl at 2.48 Å", "Np": "6 F (2 at 2.03, 2 at 2.06 and 2 at 2.14 Å) [NpF₆ octahedron, angles 76 to 96°]", "Cl": "1 Bi at 2.48 Å", "F1": "1 Np at 2.03 Å and 1 Bi at 2.81 Å", "F2": "1 Np at 2.14 Å and 1 Bi at 2.30 Å", "F3": "1 Np at 2.06 Å and 1 Bi at 2.94 Å"}, "lowest_mixture_of_other_formulas": [{"formula": "NpF4", "space_group": "C2/c", "share_of_atoms": 0.5, "formation_energy_eV_per_atom": -3.992, "structure_is_from": "the Materials Project"}, {"formula": "BiF3", "space_group": "Pnma", "share_of_atoms": 0.267, "formation_energy_eV_per_atom": -2.671, "structure_is_from": "the Materials Project"}, {"formula": "BiCl3", "space_group": "Cmc2_1", "share_of_atoms": 0.133, "formation_energy_eV_per_atom": -1.23, "structure_is_from": "our own calculations"}, {"formula": "Cl2", "space_group": "Cmce", "share_of_atoms": 0.1, "formation_energy_eV_per_atom": -0.207, "structure_is_from": "the Materials Project"}], "energy_above_that_mixture_meV_per_atom": 110}, "notes_on_the_results": {"notes": ["DFT reaches this structure both by itself and after a learned potential has taken the relaxation's first steps. No distortion of lower symmetry was looked for, except any that an order of spins or orbitals brings, so the crystal may be unstable against one.", "Through its 2 Cl and 6 F, Bi shares corners with 6 Np. Through its 6 F, Np shares corners with 6 Bi.", "The strongest bonds, judged by their lengths, form chains, and the shortest contact between those is F–F at 2.78 Å.", "The formation energy is relative to rhombohedral Bi, α-Np, Cl₂ molecules and F₂ molecules.", "The magnetic order is undecided, since the lowest states are too close to rank with confidence.", "A distortion to a lower symmetry strains the crystal by up to 0.8% and shifts atoms by up to 0.05 Å, which is averaged out in the structure that is given.", "The band gap is indirect, from the zone-boundary point k = (0.5, 0.5, 0) to the zone-boundary point k = (0.5, 0.5, 0.5). The least direct gap lies at the zone-boundary point k = (0.5, 0.5, 0.5). r²SCAN puts the filled 5f levels of neptunium too high and the empty ones too low, so the real gap may be much wider than r²SCAN's, as it was by 1.5 to 2 eV in our tests of three dioxides. Here k is in the reciprocal axes of the conventional cell.", "Spin–orbit coupling changes the gap by at most a third, and on average narrows the direct gaps by under a third of the least one, so the bands are taken not to be inverted by it."]}, "run_times": {"relaxation_and_ground_state": ["The learned potential PET-OMat, first guess at the structure, which DFT may not use (20 atoms): 14 s on 4 vCPUs (Intel Xeon).", "r²SCAN+rVV10 single point, 8 runs (20 atoms): from 33 s (24 k-points, light settings) to 86 s (32 k-points, spin-polarised, light settings) on 4 vCPUs (Intel Xeon), summing to 9.7 min.", "r²SCAN+rVV10 single point, 54 runs (spin-polarised): from 19 s (40 atoms, 18 k-points, light settings) to 5.5 min (40 atoms, 32 k-points, light settings) on 16 vCPUs, summing to 78 min.", "r²SCAN+rVV10 relaxation, 17 runs (spin-polarised): from 45 s (20 atoms, 24 k-points, 2 steps) to 12 min (40 atoms, 48 k-points, 2 steps) on 16 vCPUs, summing to 72 min.", "r²SCAN+rVV10 single point with band energies, 3 runs (20 atoms, spin-polarised): from 99 s (24 k-points, bands at 14 k-points) to 3.2 min (96 k-points, bands at 43 k-points) on 16 vCPUs (Intel Xeon), summing to 7.9 min.", "r²SCAN+rVV10+SOC single point with band energies, 2 runs (20 atoms, 24 k-points): 7.0 min (bands at 14 k-points) and 29 min (with a search for the band edges over many further k-points) on 16 vCPUs (Intel Xeon).", "Together these used 52 vCPU-hours."]}}